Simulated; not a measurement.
{"material": "amorphous Bi₅₅Zr₂₃Ta₂₂ oxide", "nominal_atomic_percent": {"Bi": 19.4, "O": 64.73, "Ta": 7.76, "Zr": 8.11}, "how_its_cells_were_made": "The learned potential PET-MAD-S 1.6 cooled 6 melts of about 101 atoms (starting temperature 3600 to 4500 K) at 79 to 99 K/ps, with its pressure corrected to DFT's, to 45% of their starting temperature, and then to 300 K in a few ps. VASP, in r²SCAN+rVV10 without spin, then relaxed each glass's atoms and volume at 0 K. Springs kept the hot anions from pairing. So fast a quench leaves more disorder than a real glass has, and the composition may really crystallise or unmix.", "cell": "Number 6 of 6. One cell's values scatter about the glass's.", "atoms_in_the_cell": {"Bi": 18, "O": 63, "Ta": 8, "Zr": 8}, "structure": {"method": "A learned potential's quench, last relaxed in r²SCAN+rVV10 by our DFT code.", "cubic_cell_side_angstrom": 11.376, "positions_angstrom": {"Bi": [[1.56, 10.52, 6.99], [7.06, 2.73, 6.71], [11.1, 8.61, 9.98], [4.16, 8.36, 8.31], [3.35, 10.3, 1.98], [10.17, 1.85, 7.78], [1.23, 6.37, 7.38], [6.69, 6.57, 5.7], [6.92, 4.21, 11.34], [6.24, 0.85, 9.48], [3.1, 2.65, 7.92], [0.05, 3.9, 10.96], [0.86, 1.67, 2.38], [6.9, 0.54, 2.75], [6.17, 10.33, 6.47], [9.13, 6.97, 1.06], [3.07, 7.53, 4.73], [0.62, 3.62, 5.27]], "O": [[9.43, 9.13, 2.02], [3.88, 1.54, 1.91], [3.17, 6.89, 6.8], [7.86, 2.43, 3.21], [4.59, 3.36, 4.17], [5.72, 7.96, 6.91], [5.08, 9.37, 0.22], [0.14, 1.74, 6.04], [10.47, 10.78, 6.45], [3.48, 4.22, 1.12], [1.65, 11.0, 0.91], [8.97, 7.71, 8.22], [10.93, 10.56, 10.87], [8.51, 7.04, 3.31], [8.17, 2.09, 0.24], [5.54, 0.77, 4.31], [6.32, 7.74, 9.76], [8.18, 10.02, 7.46], [5.03, 6.41, 4.33], [1.96, 4.09, 6.91], [6.95, 7.17, 1.06], [9.79, 5.66, 9.89], [1.57, 2.34, 0.19], [3.59, 9.74, 6.8], [1.77, 8.85, 2.56], [6.57, 9.48, 2.97], [2.73, 6.04, 3.16], [3.39, 0.92, 10.43], [5.84, 10.09, 8.61], [9.53, 4.71, 4.18], [7.54, 5.16, 7.78], [8.71, 4.69, 1.37], [1.41, 1.59, 8.54], [5.9, 1.04, 7.3], [5.41, 2.67, 11.0], [3.28, 1.45, 6.06], [10.54, 2.25, 3.71], [2.81, 0.01, 3.73], [7.77, 2.3, 8.66], [1.04, 6.59, 5.18], [9.96, 0.37, 1.53], [11.22, 6.39, 2.54], [1.59, 10.24, 9.11], [8.09, 11.03, 10.16], [10.23, 4.02, 7.59], [0.42, 8.59, 7.18], [3.57, 7.06, 0.71], [7.76, 8.45, 5.42], [8.78, 1.73, 6.07], [10.16, 8.63, 4.6], [10.73, 1.66, 10.34], [9.94, 6.49, 6.38], [5.09, 5.69, 10.61], [9.06, 8.56, 10.68], [1.35, 5.55, 0.22], [2.55, 6.55, 9.35], [0.3, 8.21, 0.57], [0.03, 10.99, 3.51], [10.91, 3.37, 1.56], [2.99, 3.77, 9.98], [2.04, 2.73, 3.89], [6.06, 4.52, 1.83], [8.41, 10.97, 4.07]], "Ta": [[3.63, 2.42, 0.27], [9.28, 3.54, 2.76], [5.47, 7.6, 0.07], [8.22, 8.95, 3.55], [9.27, 5.65, 8.09], [3.2, 5.49, 10.74], [9.34, 0.73, 11.2], [3.75, 1.59, 4.3]], "Zr": [[1.35, 0.49, 10.3], [7.72, 9.07, 9.25], [9.73, 8.84, 6.59], [1.58, 6.95, 1.73], [10.43, 6.61, 4.35], [10.14, 0.51, 4.8], [4.49, 4.84, 2.91], [11.28, 9.97, 1.73]]}}, "density": {"method": "The volume that VASP's r²SCAN+rVV10 gave after the learned potential's quench.", "known_error": "It was 4% from the measured density (root mean square) in 45 oxide glasses and dense films.", "g_per_cm3": 7.83}, "thermal_conductivity": {"method": "Calculated by the harmonic theory of Allen and Feldman, in r²SCAN+rVV10 without spin, by our plane-wave PAW DFT code. That relaxed the cell's atoms again at its volume, to 0.003 eV/Å, and found its force constants by perturbation theory, at 500 eV and Γ. They were interpolated to 4×4×4 wavevectors, with the long-ranged forces of the Born charges. A mode's diffusivity sums its couplings to the others by the heat flux, and we gave that sum's delta function a Gaussian's standard deviation of 0.95 meV, which is four spacings of the lower half of the modes. The modes have Bose–Einstein statistics, and the structure is frozen at every temperature. Anharmonicity, the long free paths of sound waves, any electrons' heat and a film's interfaces are left out.", "known_error": "It usually reads low, and it failed its check on films. For about 55 bulk oxide glasses at room temperature, it gave a median 0.8 of the measured value, and 0.65 to 1.1 for eight in ten. About a quarter of those were measured as diffusivities, which we multiplied by our own heat capacities. For 19 oxide and nitride films the median was 0.8 too, but that range was 0.5 to 1.6, and it predicted the changes between one laboratory's films no better than assuming none. In–Zn and In–Ga–Zn oxides read 0.45 to 0.75, and no oxide of Hf or Zr could be checked. Other temperatures are nearly unchecked, and the cold values can be much lower still, as Si₃N₄'s was at 100 K.", "at_300_k_w_per_m_k": 0.58, "along_x_y_and_z_at_300_k_w_per_m_k": [0.565, 0.605, 0.571], "by_temperature_w_per_m_k": {"100 K": 0.304, "150 K": 0.408, "200 K": 0.485, "250 K": 0.54, "300 K": 0.58, "400 K": 0.63, "500 K": 0.658, "600 K": 0.675}}, "dielectric_response": {"method": "Perturbation theory in r²SCAN+rVV10 by our DFT code, on a shifted 2×2×2 mesh, with the ions' part from the harmonic modes at Γ. One soft mode can dominate that part in a cell.", "known_error": "These weren't themselves checked against measurements. In 356 oxide cells both constants were a median 2% above those of a method in VASP, whose static constant erred by about 25% against measured oxides. That one was 1.6 to 1.8 times too high for five of nine films with much La or Zr, and only 0.4 to 0.6 of the four highest measured constants, those of Nb₂O₅, SrTa₂O₆, LaLuO₃ and a bismuth borate.", "electronic_dielectric_constant": 4.87, "static_dielectric_constant": 28.8, "mean_born_charges_e": {"Bi": 4.15, "O": -2.59, "Ta": 5.71, "Zr": 5.35}}, "run_times": ["r²SCAN+rVV10 relaxation, perturbation theory with a field and Allen–Feldman sums in our DFT code (97 atoms): 640 s on 16 vCPUs (AMD EPYC)."]}